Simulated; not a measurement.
{"formula": "CaYPtAu", "space_group": "Amm2", "property": "Bader charges", "method": {"name": "r²SCAN, with Bader's analysis of the density", "program": "our DFT code", "known_error": "In our tests on over 100 crystals, our DFT code's and VASP's mean charges of an element differed by 0.01 e in the median, and by about 0.3 e at most, in perchlorates, where our DFT code's match a calculation with all the electrons."}, "notes": ["A Bader charge is not an oxidation state: in a salt it's usually smaller, and in an alloy it also counts how the atoms share the space.", "Our own script averages the atoms' charges, and gives any maximum of the density on a bond between two like atoms of a non-metal or metalloid to those atoms.", "Electrons between the atoms, as in an electride, count as an atom's unless the density has a maximum there.", "The values leave out spin–orbit coupling."], "values": {"mean_charges_e": {"Ca": 1.39, "Y": 1.75, "Pt": -1.72, "Au": -1.41}, "mean_basin_volumes_Å3": {"Ca": 13.4, "Y": 16.2, "Pt": 32.1, "Au": 31.4}}, "structure": {"cell": {"a": 4.403, "b": 3.864, "c": 10.956}, "sites": [["Ca", "2a", 0, 0, 0], ["Y", "2b", 0.5, 0, 0.2798], ["Pt", "2a", 0, 0, 0.7299], ["Au", "2b", 0.5, 0, 0.5603]], "relaxed_in": "r²SCAN", "starting_structure": "a calculated one from the Alexandria database"}, "ground_state": {"method": "r²SCAN", "program": "our DFT code", "energy_above_hull_meV_per_atom": 71, "magnetic_order": "none"}, "run_times": {"this_property": ["Our DFT code, r²SCAN single point with Bader charges (4 atoms, 2,160 k-points): 42 s on 4 vCPUs (Intel Xeon)."]}}